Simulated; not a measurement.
{"formula": "Cd3ZnS4", "space_group": "P-43m", "property": "point defect", "of": {"defect": "Cd on Zn's site"}, "method": {"name": "DD-RSH-CAM supercell at one k-point, with the atoms held where r²SCAN left them after a search in PBEsol, and corrected for its size", "program": "VASP 6.6.1, with our DFT code for the band gap and the permittivities, and pydefect 0.10.1 for the correction", "known_error": "This sort of defect wasn't checked systematically, but donors' levels deeper than 0.1 eV were 0.4 eV from measured ones on average, and anion vacancies' 0.2 eV."}, "notes": ["An electron that might trap itself beside it wasn't sought. This Cd has no valence electron left to give once the defect's charge is 0, so at +2 the further holes are on the host's atoms. Only the nearest neighbours are listed, so longer bonds may be left out.", "The remaining notes are on the crystal's structure and ground state.", "The gap in r²SCAN is typically 20 to 30% too narrow, by our tests."], "caution": "Some of these results are doubtful; see the notes after them.", "values": {"host_band_gap_eV": 2.93, "stable_charges": [2, 0], "further_charges_may_be_stable": true, "transition_levels": [{"charges": "+2/0", "above_valence_band_eV": 0.04, "below_conduction_band_eV": 2.89}]}, "structure": {"cell": {"a": 5.753}, "sites": [["Cd", "3c", 0, 0.5, 0.5], ["Zn", "1a", 0, 0, 0], ["S", "4e", 0.2365, 0.2365, 0.2365]], "relaxed_in": "r²SCAN", "starting_structure": "a calculated one from the Materials Project"}, "ground_state": {"method": "r²SCAN", "program": "our DFT code", "energy_above_hull_meV_per_atom": 13, "magnetic_order": "none"}, "notes_on_the_results": {"notes": ["Charges from +2 to −2 were calculated, in a supercell of 48 atoms whose images lie 10.0 Å apart. There, at one mean-value k-point, away from Γ, VASP relaxed 16 defect structures with PBEsol, and then, with r²SCAN, the best at each charge that the defect held. A relaxation stops, often at its first step in the second functional, once it is predicted to gain under 4 meV more in the first or 8 meV in the second, and that gain is counted. One that runs out of steps may have up to 50 meV left. The size correction (after Kumagai and Oba) uses a static permittivity of 9.1.", "VASP then ran DD-RSH-CAM on two of the defect's structures and on the perfect cell, with the atoms held. Those are the states that were stable in r²SCAN or might become so, and the hybrid hasn't tested any other charge. The valence-band top is the perfect cell's highest level, moved by r²SCAN's step from its k-point to the true top, and the gap of 2.9 eV is DD-RSH-CAM's by our DFT code. DD-RSH-CAM's share of exact exchange falls from 100% at short range to 18% at long range, which is the inverse of the crystal's electronic permittivity, and is half way between at 0.4 Å.", "As the Fermi level rises through the gap, the defect's charge goes from +2 to 0. (+2/0) lies 0.04 eV above the valence-band top and 2.89 eV below the conduction-band bottom. It takes more than one electron at once, and there the charge +1 lies at most 0.04 eV higher (which is what a free hole adds to the charge of 0), so the size of any negative U isn't known. No negative state was found to be stable in the gap.", "Counting from the valence-band top, the study from r²SCAN's energies, in HSE06's gap of 2.3 eV, has no level in the gap.", "At a charge of 0, it has 4 S at 2.53 Å, where Zn had 4 S at 2.36 Å. At a charge of +2, it has 4 S at 2.42 to 2.67 Å, where Zn had 4 S at 2.36 Å, and lies 0.7 Å off the site, and 2 S atoms have moved 0.9 Å off their sites, and two S have formed a bond of 2.13 Å.", "That near the valence-band top, and at so high a charge, (+2/0) may not lie in the gap at all, given the error of the correction for the cell's size."]}, "run_times": {"this_property": ["Our DFT code, r²SCAN DFPT permittivity and Born charges with their ground state (8 atoms, 5×5×5 k-mesh, further k-points of its own for the field's response): 42 s on 4 vCPUs (AMD EPYC).", "Our DFT code, RPA@r²SCAN dielectric matrix at one q-point with its ground state (8 atoms, 4 k-points, 794 empty bands, 150 eV screening cutoff): 12 s on 16 vCPUs (AMD EPYC).", "Our DFT code, DD-RSH-CAM single point (8 atoms, 54 k-points): 22 s on 16 vCPUs (AMD EPYC).", "Our DFT code, r²SCAN single point (8 atoms, 54 k-points): 11 s on 4 vCPUs (Intel Xeon).", "Our DFT code, HSE06 single point (8 atoms, 54 k-points): 15 s on 16 vCPUs (AMD EPYC).", "Our DFT code, r²SCAN single point with band energies (8 atoms, 5×5×5 k-mesh, bands at 4 k-points): 6 s on 4 vCPUs (AMD EPYC).", "Our DFT code, r²SCAN DFPT Γ-point phonons, permittivity and Born charges with their ground state (8 atoms, 5×5×5 k-mesh, further k-points of its own for the field's response): 21 s on 16 vCPUs (AMD EPYC).", "pydefect, finite-size charge corrections, 17 runs: 2 to 3 s each on 4 vCPUs, summing to 35 s.", "Its runs, timed or not, include those on the perfect crystal, and the semilocal search for the defect's structures."]}}